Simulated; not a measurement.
{"formula": "Li2SrAg2Sb2", "space_group": "R-3m", "property": "Mössbauer parameters", "of": {"nucleus": "121Sb"}, "method": {"name": "r²SCAN", "program": "dft", "known_error": "In our tests its isomer shifts missed 16 measured ones by 0.5 mm/s on average, and its quadrupole couplings missed 83 measured ones of various elements, three of them Sb's, by 10% in the median."}, "notes": ["The parameters are for atoms at rest. Velocities are for the γ ray of 37.13 keV. The coupling is eQVzz, for the ground level's tabulated quadrupole moment Q of −543 mb (Stone, IAEA, INDC(NDS)-0833, 2021).", "The isomer shift is against InSb, from the density at the nucleus by a straight line that is fitted to the measured shifts of 16 sites. In our tests that line put InSb itself at +0.47 mm/s, and not at zero. How well it ranks similar crystals hasn't been tested.", "Spin–orbit coupling is left out, which can move the gradients at and beside Sb. In our tests it moved some heavy elements' by next to nothing, and Bi's in Bi₂Se₃ by over half."], "caution": "The crystal's structure or ground state is in some doubt; see the notes after the results.", "structure": {"cell": {"a": 4.721, "c": 25.264}, "sites": [["Li", "6c", 0, 0, 0.1381], ["Sr", "3a", 0, 0, 0], ["Ag", "6c", 0, 0, 0.4358], ["Sb", "6c", 0, 0, 0.2498]], "relaxed_in": "r²SCAN", "starting_structure": "a calculated one, made by putting other elements into a structure from the Materials Project or the Crystallography Open Database and relaxing it with the learned potential PET-OMat"}, "values": {"sites": {"Sb": {"isomer_shift_mm_per_s": 1.6, "quadrupole_coupling_mm_per_s": 3.91, "Vzz_1e21_V_per_m2": -8.91, "asymmetry": 0, "Vzz_axis": "along c (towards a neighbouring Li)"}}}, "ground_state": {"method": "r²SCAN", "program": "dft", "energy_above_hull_meV_per_atom": 0, "magnetic_order": "none"}, "notes_on_the_results": {"notes": ["By Löwdin's projections, Sb's valence shell holds 1.58 s and 4.34 p electrons, of which the p orbital along the axis of Vzz holds 1.51 electrons, and the two across it 1.41 each on average. These counts move charge from anions to cations, so they compare only between sites with like neighbours, and to about 0.03 electron. In our tests an imbalance of under 0.2 electron followed the gradient poorly. In a few test crystals an s electron was worth about −19 mm/s of shift, and a p electron +1.", "The remaining notes are on the crystal's structure and ground state.", "The ground state's bands, in r²SCAN, touch or overlap only slightly, and that functional can close a real gap."]}, "run_times": {"this_property": ["r²SCAN single point with electric field gradients (7 atoms, 2,916 k-points): 17 s on 16 vCPUs (Intel Xeon).", "r²SCAN single point with electric field gradients (7 atoms, 1,323 k-points): 23 s on 4 vCPUs (Intel Xeon).", "r²SCAN single point (7 atoms, 578 k-points): 24 s on 4 vCPUs (Intel Xeon).", "Together these used 7.7 vCPU-minutes."]}}